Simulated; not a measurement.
{"formula": "RbGd2CuSeS3", "space_group": "Cmcm", "property": "effective masses", "method": {"name": "r²SCAN without spin–orbit coupling or phonons, as the bare bands' conductivity masses, averaged over each edge's carriers at 300 K", "program": "The DFT code and BoltzTraP2 26.3.1", "known_error": "We have no test on magnets, whose masses depend strongly on the functional."}, "notes": ["A carrier's mass is the harmonic mean over directions.", "The distance to the next band is the least at one k-point, among the states within 0.1 eV of the edge.", "Spin–orbit coupling on its heavy atoms can change the masses markedly.", "The moments are held in their order, which a real crystal may have lost at 300 K. Another order, even of nearly the same energy, can halve or double a heavy mass.", "Coordinates of k are in the reciprocal axes of the conventional cell.", "The remaining notes are on the crystal's structure and ground state.", "r²SCAN can choose the wrong magnetic order, or give one to a crystal that really has none."], "values": {"electron_mass_mₑ": 0.87, "electron_masses_by_direction_mₑ": {"along a": 0.4, "along b": 1.3, "along c": 4.3}, "electron_density_of_states_mass_mₑ": 1.3, "effective_density_of_conduction_states_at_300_K_per_cm3": 3.6e+19, "conduction_bottom_at": "zone-boundary point k = (0, 1, 0)", "distance_to_the_next_conduction_band_of_its_spin_eV": 0.0, "hole_mass_mₑ": 0.97, "hole_masses_by_direction_mₑ": {"along a": 0.42, "along c": 1.6, "along b": 12}, "hole_density_of_states_mass_mₑ": 1.6, "effective_density_of_valence_states_at_300_K_per_cm3": 4.9e+19, "valence_top_at": "Γ", "distance_to_the_next_valence_band_of_its_spin_eV": 0.07}, "structure": {"cell": {"a": 4.051, "b": 13.959, "c": 13.97}, "sites": [["Rb", "4c", 0, 0.1156, 0.25], ["Gd", "8f", 0, 0.366, 0.0576], ["Cu", "4c", 0, 0.8321, 0.25], ["Se", "4c", 0, 0.4308, 0.25], ["S", "4a", 0, 0, 0], ["S", "8f", 0, 0.257, 0.6091]], "relaxed_in": "r²SCAN", "starting_structure": "a calculated one from the Open Quantum Materials Database"}, "ground_state": {"method": "r²SCAN", "program": "dft", "energy_above_hull_meV_per_atom": 5, "magnetic_order": "antiferromagnetic"}, "notes_on_the_results": {"notes": ["The remaining notes are on the crystal's structure and ground state.", "At its size, the gap in r²SCAN is typically 20 to 40% too narrow, by our tests, and can be under half the real one."]}, "run_times": {"this_property": ["r²SCAN single point with band energies, 6 runs (16 atoms, 96 k-points, spin-polarised): from 66 s (bands at 40 k-points) to 4.1 min (bands at 320 k-points) on 16 vCPUs, summing to 11 min.", "BoltzTraP2, band interpolation and Boltzmann transport (16 atoms, 12 bands, 443 irreducible k-points): 14 s on 4 vCPUs (Intel Xeon).", "Together these used 2.9 vCPU-hours."]}}